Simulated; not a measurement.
{"formula": "C18H18Br2O10", "space_group": "P-1", "property": "Bader charges", "method": {"name": "r²SCAN+rVV10, with Bader's analysis of the density", "program": "our DFT code", "known_error": "In our tests on over 100 crystals, our DFT code's and VASP's mean charges of an element differed by 0.01 e in the median, and by about 0.3 e at most, in perchlorates, where our DFT code's match a calculation with all the electrons."}, "notes": ["Sites are numbered by element in the order of the structure's list, and are given only where an element's atoms differ by 0.05 e or more.", "A Bader charge is not an oxidation state: in a salt it's usually smaller, and in an alloy it also counts how the atoms share the space.", "Our own script averages the atoms' charges, and gives any maximum of the density on a bond between two like atoms of a non-metal or metalloid to those atoms.", "The remaining notes are on the crystal's structure and ground state.", "In a crystal of molecules, the gap in r²SCAN+rVV10 was typically 35 to 45% narrower than by G₀W₀ in our tests."], "values": {"mean_charges_e": {"C": 0.42, "H": 0.26, "O": -1.21, "Br": -0.07}, "charges_of_unlike_sites_e": {"C1": 0.65, "C2": 0.03, "C3": -0.09, "C4": 0.6, "C5": 1.57, "C6": 0.47, "C7": 0.49, "C8": 0.03, "C9": 0.02, "H1": 0.66, "H2": 0.09, "H3": 0.05, "H4": 0.64, "H5": 0.05, "H6": 0.03, "H7": 0.06, "H8": 0.64, "H9": 0.11, "O1": -1.23, "O2": -1.21, "O3": -1.21, "O4": -1.26, "O5": -1.13}, "mean_basin_volumes_Å3": {"C": 8.4, "H": 4.7, "O": 15.8, "Br": 35.5}}, "structure": {"cell": {"a": 4.226, "b": 10.176, "c": 11.984, "alpha": 110.01, "beta": 97.43, "gamma": 97.27}, "sites": [["C", "2i", -0.0061, 0.1798, 0.1849], ["C", "2i", 0.0263, 0.0382, 0.157], ["C", "2i", 0.1895, 0.2841, 0.2902], ["C", "2i", 0.2448, -0.0005, 0.2312], ["C", "2i", 0.3205, 0.935, 0.5888], ["C", "2i", 0.3512, 0.3605, 0.977], ["C", "2i", 0.407, 0.4154, 0.8777], ["C", "2i", 0.4102, 0.2474, 0.3635], ["C", "2i", 0.4434, 0.1049, 0.3362], ["H", "2i", -0.0203, 0.8745, 0.4535], ["H", "2i", 0.1242, 0.0413, 0.9238], ["H", "2i", 0.1112, 0.3735, 0.9997], ["H", "2i", 0.2354, 0.6902, 0.8662], ["H", "2i", 0.2145, 0.3631, 0.7984], ["H", "2i", 0.3578, 0.6031, 0.1479], ["H", "2i", 0.3725, 0.249, 0.9497], ["H", "2i", 0.4315, 0.8566, 0.2643], ["H", "2i", 0.4406, 0.6716, 0.5564], ["O", "2i", 0.1398, 0.8324, 0.4939], ["O", "2i", 0.2242, 0.792, 0.8899], ["O", "2i", 0.2609, 0.8613, 0.2014], ["O", "2i", 0.2883, 0.0623, 0.613], ["O", "2i", 0.4043, 0.5643, 0.9173], ["Br", "2i", 0.1355, 0.4762, 0.3322]], "relaxed_in": "r²SCAN+rVV10", "starting_structure": "a measured one from the Crystallography Open Database"}, "ground_state": {"method": "r²SCAN+rVV10", "program": "our DFT code", "energy_above_hull_meV_per_atom": 218, "magnetic_order": "none"}, "notes_on_the_results": {"notes": ["The remaining notes are on the crystal's structure and ground state.", "Its volume ends 6% smaller than in the measured structure from which it began. The calculation leaves out thermal and zero-point expansion."]}, "run_times": {"this_property": ["Our DFT code, r²SCAN+rVV10 single point with Bader charges (48 atoms, 96 k-points): 30 s on 16 vCPUs (Intel Xeon)."]}}